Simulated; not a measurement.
{"formula": "Sr2Pt4InGa3", "space_group": "P-4m2", "property": "optical response and colour of a metal", "method": {"name": "r²SCAN", "program": "dft", "known_error": "In our tests on 21 metals, its reflectance near 633 nm missed the measured one by 4 percentage points in the median, but by 19 to 28 in copper, TiN and AuAl₂, and in an earlier test by 38 in VN."}, "notes": ["The spectrum is that of independent particles, without local fields or spin–orbit coupling. The free electrons' damping isn't calculated, but taken as 0.1 eV. The transitions between bands are smeared by 0.1 eV, and their lifetimes, which would smooth peaks and dips, are left out.", "A reflectance is a flat surface's at normal incidence, and the colour is that of its mirror reflection in daylight. They and ε are means over polarisations. The film is free-standing and has that mean ε, and the sunlight is AM1.5G. The sphere is far smaller than the wavelength, and a value for a range is a mean over photon energy.", "The lowest plasmon is taken as the first energy at which ε₁ rises through zero with an ε₂ under 2, or under 5 if that zero is sharp. The strongest peak of energy loss can lie far higher. Over 8 eV ε₁ often grazes zero, so the plasmon can be many eV wide, and another zero could have counted. Its energy hasn't been tested against measurement."], "values": {"unscreened_plasma_energy_of_free_electrons_eV": 4.79, "least_unscreened_plasma_energy_over_polarisations_eV": 3.48, "polarisation_of_plasmon_and_onset": "across c", "lowest_plasmon_eV": 12.41, "interband_onset_eV": null, "reflectance_percent": {"450 nm": 53, "550 nm": 62, "633 nm": 62, "650 nm": 63}, "permittivity_at_633_nm": {"ε1": -9.0, "ε2": 13}, "interband_ε2": {"0.5 eV": 79, "0.75 eV": 63, "1 eV": 36, "1.25 eV": 25, "1.5 eV": 19, "2 eV": 13, "3 eV": 7.2, "5 eV": 4.9}, "plasmonic_quality_−ε1/ε2_at_633_nm": 0.69, "colour_CIELAB": {"L*": 83, "a*": -4, "b*": 8, "C*": 9}, "sunlight_absorbed_by_an_opaque_piece_percent": 33, "daylight_through_a_10_nm_film_percent": 33, "width_of_hyperbolic_range_eV": 0.0, "absorption_of_a_small_sphere_in_water_um2_per_um3": {"400 to 700 nm": 28, "700 to 1350 nm": 5.0}, "mean_interband_ε2_from_800_to_2500_nm": 42}, "structure": {"cell": {"a": 4.459, "c": 10.362}, "sites": [["Sr", "2g", 0, 0.5, 0.2388], ["Pt", "1a", 0, 0, 0], ["Pt", "1b", 0.5, 0.5, 0], ["Pt", "2g", 0, 0.5, 0.6414], ["In", "1c", 0.5, 0.5, 0.5], ["Ga", "1d", 0, 0, 0.5], ["Ga", "2g", 0, 0.5, 0.8828]], "relaxed_in": "r²SCAN", "starting_structure": "a calculated one from the Alexandria database"}, "ground_state": {"method": "r²SCAN", "program": "dft", "energy_above_hull_meV_per_atom": 12, "magnetic_order": "none"}, "notes_on_the_results": {"notes": ["The free electrons' plasma energy is 4.79 eV (5.3 across c and 3.5 along c). The plasmon is given for light polarised across c, where the crystal conducts best. That polarisation's ε₁ first rises through zero at 4.74 eV, but with an ε₂ of 4.1 that is too damped to count as a plasmon. With such a loss a zero counts only if its width is under a fifth of its energy, and this one's width is 2.81 eV. The lowest zero that is sharp, or has little loss, is the plasmon at 12.41 eV.", "Up to 8 eV, the mean ε₂ of the transitions between bands has a local peak of 5.6 at 5.4 eV. For light polarised across c, the ε₂ of the transitions between bands is already over 1 at 0.3 eV, the lowest energy that is looked at, so no onset is given. A clear window, in which it stays under 1 just above the plasmon, is looked for only where the plasmon lies under 5 eV.", "At 633 nm, by axis, ε is −5.3 + 12i across c and −16 + 15i along c. Depending on the polarisation, it reflects 56% across c and 74% along c, a contrast of 18 points.", "Between 0.5 and 5 eV, a small sphere of it in water absorbs with its most prominent peak at 4.08 eV, where its cross-section for each volume is 73 μm² per μm³ and ε is −1.9 + 5.0i for the polarisation that absorbs most. The sphere's plasmon needs ε₁ near −3.5 and a small ε₂.", "From 4.07 eV to 4.74 eV, ε₁ is negative for one polarisation and positive for another, and that is the widest of several such stretches. But to count as hyperbolic it has to be larger in size than ε₂ in both, and no such range is 0.05 eV wide. Within that stretch it comes nearest at 4.31 eV, where ε is −1.1 + 4.5i across c and 1.1 + 4.4i along c."]}, "run_times": {"this_property": ["r²SCAN single point with independent-particle optics (10 atoms, 294 k-points, 147-point k-mesh for the optics, 166 bands, k·p interpolation between the k-points): 2.1 min on 4 vCPUs (AMD EPYC)."]}}